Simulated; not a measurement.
{"formula": "Mg3Nb2O8", "space_group": "Cmce", "property": "point defect", "of": {"defect": "Sm on Mg's site", "site": ["Mg", "8e", 0.25, 0.1305, 0.25]}, "method": {"name": "HSE06 supercell at one k-point, with the atoms held where r²SCAN left them after a search in PBEsol, and corrected for its size, with the 4f electrons of Sm held in the core, as many as Sm³⁺ has", "program": "VASP 6.6.1, with our DFT code for the band gap and the permittivities, and pydefect 0.10.1 for the correction", "known_error": "This sort of defect wasn't checked systematically, but donors' levels deeper than 0.1 eV were 0.3 eV from measured ones on average, and anion vacancies' 0.5 eV; any level at which the 4f shell of Sm gains or loses an electron is missing, and so is any charge that needs one."}, "notes": ["Each charge's spin was chosen at a k-point that splits degenerate levels, and in PBEsol unless another came close there, so a higher one may be the true one. Only the nearest neighbours are listed, so longer bonds may be left out.", "In such a compound of Nb, HSE06's gap may be too wide as well as too narrow, and the levels' depths err with it.", "The remaining notes are on the crystal's structure and ground state.", "In a wide-gap oxide of Ti, V, Nb, Ta, Mo or W, the gap in r²SCAN is typically 0 to 15% below the measured edge of absorption, by our tests."], "caution": "Some of these results are doubtful; see the notes after them.", "structure": {"cell": {"a": 6.124, "b": 11.861, "c": 8.574}, "sites": [["Mg", "4a", 0, 0, 0], ["Mg", "8e", 0.25, 0.1305, 0.25], ["Nb", "8f", 0, 0.1246, 0.6176], ["O", "8f", 0, 0.0012, 0.2423], ["O", "8f", 0, 0.2434, 0.2322], ["O", "16g", 0.2418, 0.1162, 0.4917]], "relaxed_in": "r²SCAN", "starting_structure": "a guess, made by putting other elements into another crystal's structure, and relaxing or resizing it with learned potentials"}, "values": {"host_band_gap_eV": 6.11, "stable_charges": null, "transition_levels": [{"charges": "+1/0", "above_valence_band_eV": 4.94, "below_conduction_band_eV": 1.17}, {"charges": "0/-1", "above_valence_band_eV": null, "below_conduction_band_eV": null}, {"charges": "-1/-2", "above_valence_band_eV": null, "below_conduction_band_eV": null}]}, "ground_state": {"method": "r²SCAN", "program": "our DFT code", "energy_above_hull_meV_per_atom": 46, "magnetic_order": "none"}, "notes_on_the_results": {"notes": ["Charges from +1 to −3 were calculated, in a supercell of 78 atoms whose images lie 10.5 Å apart. There, at one mean-value k-point, away from Γ, VASP relaxed 23 defect structures with PBEsol, and then, with r²SCAN, the best at each charge that the defect held. A relaxation stops, often at its first step in the second functional, once it is predicted to gain under 4 meV more in the first or 8 meV in the second, and that gain is counted. One that runs out of steps may have up to 50 meV left. The size correction (after Kumagai and Oba) uses a static permittivity of 8.1 to 9.1 by axis. Of two sites it is on the one that is lowest at a charge of +1, by 0.05 eV in PBEsol. Its other charges were started only there, and on another site its levels may differ.", "VASP then ran HSE06 on five of the defect's structures and on the perfect cell, with the atoms held. Those are the states that were stable in r²SCAN or might become so, and the hybrid hasn't tested any other charge. The valence-band top is the perfect cell's highest level, moved by r²SCAN's step from its k-point to the true top, and the gap of 6.1 eV is HSE06's by our DFT code.", "The study in r²SCAN has these doubts. At a charge of −3 the last electron lies on the host, is repelled by the defect, and is bound by less than the conduction-band bottom moves from r²SCAN to HSE06, so that charge isn't counted. At a charge of −1, but for the move of the conduction-band bottom to HSE06's, electrons are bound hardly more deeply than in the perfect crystal, if at all, and may lie on the host. So that charge isn't counted. Whether a charge more negative than 0 is stable isn't known, since that turns on an energy that this method can't give. The hybrid ran only on its structures, so a level beside a charge of −1 isn't settled here either.", "A charge of −3 isn't counted, since in r²SCAN the last carrier at −3 lies on the host, and is repelled by the defect.", "As the Fermi level rises through the gap, the defect's charge seems to go from +1 to 0, then −1, then −2, then −3. (+1/0) lies 4.94 eV above the valence-band top and 1.17 eV below the conduction-band bottom. (0/−1) isn't settled, and came out 5.06 eV above the valence-band top and 1.05 eV below the conduction-band bottom. (−1/−2) isn't settled, and came out 5.71 eV above the valence-band top and 0.40 eV below the conduction-band bottom. (−2/−3) isn't settled, and came out 5.96 eV above the valence-band top and 0.16 eV below the conduction-band bottom.", "Counting from the valence-band top, the study from r²SCAN's energies, in the same gap, has (+1/0) at 4.81 eV; (0/−1) at 5.10 eV; (−1/−2) at 5.64 eV; (−2/−3) at 5.98 eV. Not all of that study's levels are settled.", "At a charge of +1, it has 6 O at 2.23 to 2.37 Å, where Mg had 6 O at 2.04 to 2.17 Å. At a charge of 0, with one unpaired electron and 76% of the atoms' spin on two Nb and one Sm, it has 6 O at 2.24 to 2.47 Å, where Mg had 6 O at 2.04 to 2.17 Å, and lies 0.4 Å off the site. At a charge of −1, with two unpaired electrons and 73% of the atoms' spin on two Nb, it has 6 O at 2.25 to 2.51 Å, where Mg had 6 O at 2.04 to 2.17 Å, and lies 0.5 Å off the site. At a charge of −2, with one unpaired electron and 89% of the atoms' spin on two Nb, it has 6 O at 2.29 to 2.57 Å, where Mg had 6 O at 2.04 to 2.17 Å, and lies 0.5 Å off the site. At a charge of −3, with two unpaired electrons and 74% of the atoms' spin on two Nb, it has 6 O at 2.26 to 2.56 Å, where Mg had 6 O at 2.04 to 2.17 Å, and lies 0.6 Å off the site, and 2 O atoms have moved 0.6 to 0.7 Å away from the defect's site.", "The 4f electrons of Sm are held in the core, so any band edge, level or trapping that they would bring is left out. That near the conduction-band bottom, and at so high a charge, (−2/−3) may not lie in the gap at all, given the error of the correction for the cell's size.", "In r²SCAN another spin lay about as low at a charge of −1 and −2. The hybrid wasn't run with that spin, so such a charge may be more stable than it seems here."]}, "run_times": {"this_property": ["Our DFT code, r²SCAN single point (26 atoms, 45 k-points): 11 s on 4 vCPUs (Intel Xeon).", "Our DFT code, HSE06 single point with band energies (26 atoms, 3×3×3 k-mesh, bands at 4 k-points): 2.0 min on 16 vCPUs (Intel Xeon).", "Our DFT code, r²SCAN single point with band energies (26 atoms, 90 k-points, bands at 4 k-points): 23 s on 4 vCPUs (Intel Xeon).", "Our DFT code, r²SCAN DFPT Γ-point phonons, permittivity and Born charges with their ground state (26 atoms, 45 k-points, further k-points of its own for the field's response): 55 s on 16 vCPUs (AMD EPYC).", "pydefect, finite-size charge corrections, 31 runs: 2 to 3 s each on 4 vCPUs, summing to 66 s.", "Its runs, timed or not, include those on the perfect crystal, and the semilocal search for the defect's structures."]}}